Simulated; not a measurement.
{"formula": "TlAgSe2", "space_group": "P-31m", "property": "cell", "units": {"volume": "Å³ per atom", "a": "Å", "c": "Å"}, "notes": ["A calculated cell leaves out zero-point and thermal expansion, unless its method names them.", "The starting structure is a measured one from the Crystallography Open Database, with 24 atoms in the primitive cell.", "Each ground state has the lowest of a few collinear magnetic orders, which needn't be the real crystal's.", "A method without structure_from relaxed the crystal itself. Its time sums all of its runs on this crystal, with any search of magnetic orders. A method with structure_from starts from that ground state, whose runs its time leaves out, and so does one with relaxed_again_from, which then relaxes the crystal by its own method. Runs on elements and free atoms, which many crystals share, are mostly left out too. Machines differ, so like runs' times can differ severalfold. K-points are counted before symmetry."], "caution": "Some of these results are doubtful; see the notes after them.", "calculated": {"the local density approximation": [{"method": "LDA", "program": "our DFT code", "caution": "Some of these results are doubtful; see the notes after them.", "values": {"volume": 26.3, "a": 10.015, "c": 7.265}, "magnetic_order": "none", "vCPU_hours": 1.0, "longest_run": "Our DFT code, LDA single point (24 atoms, 24 k-points, spin-polarised): 63 s on 4 vCPUs (Intel Xeon)", "notes_on_the_results": {"notes": ["Its relaxation moved far from the starting structure, so its bonding may differ from the real crystal's."]}}], "GGAs": [{"method": "AM05", "program": "VASP 6.6.1", "values": {"volume": 27.71}, "magnetic_order": "none"}, {"method": "BLYP", "program": "our DFT code", "values": {"volume": 36.13}, "magnetic_order": "none", "vCPU_hours": 1.2, "longest_run": "Our DFT code, BLYP single point (24 atoms, 54 k-points, spin-polarised, light settings): 2.5 min on 4 vCPUs (Intel Xeon)"}, {"method": "PBE", "program": "VASP 6.6.1", "values": {"volume": 29.39}, "magnetic_order": "none"}, {"method": "PBE", "program": "our DFT code", "values": {"volume": 29.39}, "magnetic_order": "none", "vCPU_hours": 1.4, "longest_run": "Our DFT code, PBE single point (24 atoms, 24 k-points, spin-polarised): 63 s on 4 vCPUs (Intel Xeon)"}, {"method": "PBEsol", "program": "our DFT code", "values": {"volume": 27.27}, "magnetic_order": "none", "vCPU_hours": 0.7, "longest_run": "Our DFT code, PBEsol single point (24 atoms, 24 k-points, spin-polarised): 68 s on 4 vCPUs (Intel Xeon)"}, {"method": "PBEsol", "program": "VASP 6.6.1", "values": {"volume": 27.32, "a": 10.166, "c": 7.325}, "magnetic_order": "none"}, {"method": "revPBE", "program": "our DFT code", "values": {"volume": 30.7}, "magnetic_order": "none", "vCPU_hours": 1.5, "longest_run": "Our DFT code, revPBE single point (24 atoms, 24 k-points, spin-polarised): 62 s on 4 vCPUs (Intel Xeon)"}, {"method": "RPBE", "program": "our DFT code", "values": {"volume": 35.22}, "magnetic_order": "none", "vCPU_hours": 1.2, "longest_run": "Our DFT code, RPBE single point (24 atoms, 54 k-points, spin-polarised, light settings): 73 s on 4 vCPUs (Intel Xeon)"}], "GGAs with dispersion forces": [{"method": "BEEF-vdW", "program": "VASP 6.6.1", "values": {"volume": 30.72, "a": 10.557, "c": 7.639}, "magnetic_order": "none"}, {"method": "optB86b-vdW", "program": "VASP 6.6.1", "values": {"volume": 28.22}, "magnetic_order": "none"}, {"method": "optB88-vdW", "program": "VASP 6.6.1", "values": {"volume": 29.02}, "magnetic_order": "none"}, {"method": "PBE+D3", "program": "our DFT code", "values": {"volume": 27.78}, "magnetic_order": "none", "vCPU_hours": 1.7, "longest_run": "Our DFT code, PBE+D3 single point (48 atoms, 24 k-points, spin-polarised, light settings): 65 s on 16 vCPUs (AMD EPYC)"}, {"method": "rev-vdW-DF2", "program": "VASP 6.6.1", "values": {"volume": 28.41}, "magnetic_order": "none"}, {"method": "revPBE+D3", "program": "our DFT code", "caution": "Some of these results are doubtful; see the notes after them.", "values": {"volume": 28.03}, "magnetic_order": "none", "vCPU_hours": 2.6, "longest_run": "Our DFT code, revPBE+D3 single point (24 atoms, 24 k-points, spin-polarised): 63 s on 4 vCPUs (Intel Xeon)", "notes_on_the_results": {"notes": ["D3's coefficients change steeply with this crystal's size, which may have given it a false cell, energy, modulus or magnetic order."]}}, {"method": "rVV10", "program": "VASP 6.6.1", "values": {"volume": 29.75}, "magnetic_order": "none"}, {"method": "vdW-DF-cx", "program": "VASP 6.6.1", "values": {"volume": 27.61, "a": 10.119, "c": 7.473}, "magnetic_order": "none"}, {"method": "vdW-DF2", "program": "VASP 6.6.1", "values": {"volume": 33.41}, "magnetic_order": "none"}, {"method": "vdW-DF3-opt2", "program": "VASP 6.6.1", "values": {"volume": 28.2}, "magnetic_order": "none"}], "meta-GGAs": [{"method": "LAK", "program": "VASP 6.6.1", "values": {"volume": 31.85}, "magnetic_order": "none", "notes_on_the_results": {"notes": ["Its relaxed structure has space group Cm."]}}, {"method": "MS2", "program": "VASP 6.6.1", "values": {"volume": 27.62}, "magnetic_order": "none"}, {"method": "OFR2", "program": "VASP 6.6.1", "values": {"volume": 27.49, "a": 10.192, "c": 7.335}, "magnetic_order": "none"}, {"method": "revTPSS", "program": "VASP 6.6.1", "values": {"volume": 27.9, "a": 10.237, "c": 7.379}, "magnetic_order": "none"}, {"method": "r²SCAN", "program": "our DFT code", "values": {"volume": 28.27}, "magnetic_order": "none", "vCPU_hours": 3.0, "longest_run": "Our DFT code, r²SCAN single point (24 atoms, 24 k-points, spin-polarised): 2.4 min on 4 vCPUs (Intel Xeon)"}, {"method": "r²SCAN", "program": "VASP 6.6.1", "values": {"volume": 28.27}, "magnetic_order": "none"}, {"method": "r²SCAN", "program": "ABINIT 10.8.3", "values": {"volume": 28.34}, "magnetic_order": "none"}, {"method": "r²SCAN+D3", "program": "our DFT code", "values": {"volume": 27.62}, "magnetic_order": "none", "vCPU_hours": 2.1, "longest_run": "Our DFT code, r²SCAN+D3 single point (24 atoms, 24 k-points, spin-polarised): 1.7 min on 4 vCPUs (AMD EPYC)"}, {"method": "r²SCAN+D4", "program": "our DFT code", "values": {"volume": 27.8}, "magnetic_order": "none", "vCPU_hours": 2.2, "longest_run": "Our DFT code, r²SCAN+D4 single point (24 atoms, 24 k-points, spin-polarised): 1.7 min on 4 vCPUs (AMD EPYC)"}, {"method": "r²SCAN+rVV10", "program": "our DFT code", "values": {"volume": 27.59}, "magnetic_order": "none", "vCPU_hours": 2.2, "longest_run": "Our DFT code, r²SCAN+rVV10 relaxation (24 atoms, 80 k-points, spin-polarised, 7 steps): 55 s on 16 vCPUs (AMD EPYC)"}, {"method": "r²SCAN-L", "program": "VASP 6.6.1", "values": {"volume": 28.92}, "magnetic_order": "none"}, {"method": "SCAN", "program": "VASP 6.6.1", "values": {"volume": 28.05}, "magnetic_order": "none"}], "hybrid functionals": [{"method": "B3LYP", "program": "our DFT code", "values": {"volume": 61.4}, "magnetic_order": "none", "vCPU_hours": 121, "longest_run": "Our DFT code, B3LYP relaxation (24 atoms, 12 k-points, 41 steps): 3.0 h on 16 vCPUs (AMD EPYC)", "notes_on_the_results": {"notes": ["Its relaxed structure has space group P6/mmm."]}}, {"method": "HSE06", "program": "our DFT code", "values": {"volume": 28.19, "a": 10.329, "c": 7.324}, "magnetic_order": "none", "vCPU_hours": 34, "longest_run": "Our DFT code, HSE06 relaxation (24 atoms, 12 k-points, spin-polarised, 12 steps): 34 min on 32 vCPUs (AMD EPYC)"}, {"method": "HSE06+D3", "program": "our DFT code", "values": {"volume": 26.51, "a": 10.027, "c": 7.307}, "magnetic_order": "none", "vCPU_hours": 32, "longest_run": "Our DFT code, HSE06+D3 relaxation (24 atoms, 12 k-points, spin-polarised, 5 steps): 19 min on 32 vCPUs (AMD EPYC)"}, {"method": "HSEsol", "program": "our DFT code", "values": {"volume": 27.05}, "magnetic_order": "ferromagnetic, too faint to trust", "vCPU_hours": 120, "longest_run": "Our DFT code, HSEsol relaxation (24 atoms, 12 k-points, spin-polarised, 22 steps): 99 min on 32 vCPUs (AMD EPYC)"}, {"method": "PBE0", "program": "our DFT code", "values": {"volume": 43.06}, "magnetic_order": "none", "vCPU_hours": 142, "longest_run": "Our DFT code, PBE0 relaxation (24 atoms, 24 k-points, 20 steps): 2.1 h on 32 vCPUs (AMD EPYC)", "notes_on_the_results": {"notes": ["Its relaxed structure has space group P6/mmm."]}}, {"method": "r²SCAN0", "program": "our DFT code", "caution": "Some of these results are doubtful; see the notes after them.", "values": {"volume": 33.18, "a": 12.017, "c": 6.367}, "magnetic_order": "none", "vCPU_hours": 335, "longest_run": "Our DFT code, r²SCAN0 relaxation (24 atoms, 24 k-points, 15 steps): 2.8 h on 32 vCPUs (Intel Xeon)", "notes_on_the_results": {"notes": ["Its relaxation moved far from the starting structure, so its bonding may differ from the real crystal's."]}}, {"method": "r²SCANh", "program": "our DFT code", "values": {"volume": 28.07}, "magnetic_order": "ferromagnetic, too faint to trust", "vCPU_hours": 133, "longest_run": "Our DFT code, r²SCANh relaxation (24 atoms, 12 k-points, 17 steps): 2.4 h on 16 vCPUs (Intel Xeon)"}]}, "without_a_value": [{"methods": ["HSE06 in VASP"], "why": "It gave no result. The cell is over our size limit for HSE06 in VASP, which counts its volume, electrons and k-points."}], "notes_on_the_results": {"notes": ["This structure dates from 1965 and is probably wrong: it has flat rings of six Se, and most of its Tl has no bond to Se."], "notes_on_several_methods": [{"methods": ["AM05", "BLYP", "PBE", "PBEsol in our DFT code", "revPBE", "RPBE", "optB86b-vdW", "optB88-vdW", "PBE+D3", "rev-vdW-DF2", "revPBE+D3", "rVV10", "vdW-DF2", "vdW-DF3-opt2", "MS2", "r²SCAN", "r²SCAN+D3", "r²SCAN+D4", "r²SCAN+rVV10", "r²SCAN-L", "SCAN", "HSEsol", "r²SCANh"], "note": "Its relaxed structure has space group P6_3/mcm."}, {"methods": ["PBEsol in VASP 6.6.1", "BEEF-vdW", "vdW-DF-cx", "OFR2", "revTPSS", "HSE06", "HSE06+D3"], "note": "Its relaxed structure has space group P6_3/mcm, to within 0.1 Å."}]}}